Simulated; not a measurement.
{"formula": "Na2MnScS4", "space_group": "P2/m", "property": "orbital make-up of the electronic states", "method": {"name": "r²SCAN, with Löwdin's projections of the states", "program": "our DFT code", "known_error": "In our tests on 61 crystals, our DFT code and VASP agreed within 0.05 eV on a centre and 1 point on a share nine times in ten, but another choice of orbitals often changes a share by 10 to 60% of itself, and typically moves a centre by 0.1 eV, or by 0.3 for an early metal's d and 0.7 for a metal's p."}, "notes": ["Our DFT code projects the states on free atoms' orbitals, made orthogonal by Löwdin's method, and our own script averages over energy, so counts and shares are approximate.", "A shell's centre is the mean energy of the middle 80% of its filled states, over all its element's atoms, and its marks are the means around their 10% and 90% points. Its count includes its share of the bonds, so a formally empty shell has one too.", "Energies are from the Fermi level, and states are counted down to −12 eV, or −17 for Sc 3d and S 3p. A shell may have gaps between its marks, so its centre is a mean and needn't be a level. Weight in a distant band can pull a mark far out, and the centre too.", "Densities of states are of both spins, and are converged to about 5%, except beside narrow peaks and in dips. Those at the Fermi level are averaged over about 0.1 eV, so beside a steep edge they take in its tail.", "The rest of the states lies in shells that aren't named, such as most elements' outer s, or in no orbital, as between the atoms. Most metals' empty p shells aren't projected on, so their neighbours' counts and shares take in part of that weight.", "The d shell of Sc is wide enough to take in part of the neighbours' states, so its weight in the filled states and at the Fermi level can be too high.", "The remaining notes are on the crystal's structure and ground state.", "Without a U, r²SCAN can turn an insulating sulfide or selenide with moments into a metal, as r²SCAN did GaV₄S₈ in our tests, though most such metals had no gap in HSE06 either.", "r²SCAN can give a metal moments that are too large, or that the real one lacks, and can choose the wrong order."], "structure": {"cell": {"a": 6.318, "b": 3.725, "c": 6.878, "beta": 107.48}, "sites": [["Na", "1a", 0, 0, 0], ["Na", "1e", 0.5, 0.5, 0], ["Mn", "1f", 0, 0.5, 0.5], ["Sc", "1g", 0.5, 0, 0.5], ["S", "2m", 0.2331, 0, 0.7135], ["S", "2n", 0.2485, 0.5, 0.2896]], "relaxed_in": "r²SCAN", "starting_structure": "a calculated one from the Alexandria database"}, "values": {"filled_shells": {"Mn 3d": {"electrons_per_atom": 5.2, "centre_eV": -3.46, "lower_mark_eV": -4.6, "upper_mark_eV": -1.6}, "Sc 3d": {"electrons_per_atom": 1.6, "centre_eV": null, "lower_mark_eV": null, "upper_mark_eV": -1.8}, "S 3p": {"electrons_per_atom": 5.0, "centre_eV": -2.85, "lower_mark_eV": -4.5, "upper_mark_eV": -1.3}}, "states_at_the_fermi_level_per_eV_per_atom": 0.18, "mean_states_per_eV_per_atom_in_ranges_from_the_fermi_level": {"−1.5 to 0 eV": 0.25, "−0.3 to 0 eV": 0.18, "0 to 0.3 eV": 0.23, "0 to 1.5 eV": 0.1}, "shares_at_the_fermi_level_percent": {"S 3p": 63, "Mn 3d": 29, "Sc 3d": 3, "the rest": 5}, "states_at_the_fermi_level_per_eV_per_atom_of_its_element": {"Mn 3d": 0.42, "Sc 3d": 0.039, "S 3p": 0.22}}, "ground_state": {"method": "r²SCAN", "program": "our DFT code", "energy_above_hull_meV_per_atom": 33, "magnetic_order": "ferromagnetic"}, "notes_on_the_results": {"notes": ["Part of Sc 3d lies far down, among the s bands, which pull its lower mark down to −10.1 eV, and can pull its centre too, which comes out at −3.44 eV, so neither is given as a value.", "Within 1.5 eV of the Fermi level the density of states, per eV and atom and averaged over about 0.1 eV, is highest (0.58) at the lower end of that range. Unaveraged, it is under 0.002, as in a gap or a very light band, from about +0.57 to +1.22 eV."]}, "run_times": {"this_property": ["Our DFT code, r²SCAN single point with density of states (8 atoms, 360 k-points, 1,980-point k-mesh for the density of states, spin-polarised): 61 s on 16 vCPUs (Intel Xeon)."]}}